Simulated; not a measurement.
{"formula": "HfCrAl", "space_group": "Amm2", "property": "band gap", "method": {"name": "HSE06, without phonons or spin–orbit coupling", "program": "dft", "known_error": "In our tests HSE06 closed several narrow gaps, of up to 0.3 eV, and an optical one of 0.75 eV. A zero can also be false where the real crystal has a lower symmetry."}, "notes": ["The remaining notes are on the crystal's structure and ground state.", "r²SCAN puts the magnetic metals Cr, Fe and Co too low in energy beside many of their compounds, so one that has been made can seem unstable, most of all where that element is among its competing phases.", "r²SCAN can give a metal moments that are too large, or that the real one lacks, and can choose the wrong order.", "r²SCAN's large moments on Cr made several metals' volumes over 5% too large in our tests."], "values": {"band_gap_eV": 0.0}, "structure": {"cell": {"a": 8.48, "b": 5.352, "c": 8.959}, "sites": [["Hf", "4c", 0.1791, 0, 0], ["Hf", "4c", 0.3085, 0, 0.3332], ["Cr", "2a", 0, 0, 0.4982], ["Cr", "2b", 0.5, 0, 0.8348], ["Cr", "4d", 0, 0.2405, 0.2619], ["Al", "4c", 0.2443, 0, 0.6709], ["Al", "4e", 0.5, 0.243, 0.0794]], "relaxed_in": "r²SCAN", "starting_structure": "a calculated one from the Materials Project"}, "ground_state": {"method": "r²SCAN", "program": "dft", "energy_above_hull_meV_per_atom": 65, "band_gap_eV": 0.0, "band_gap_with_spin_orbit_eV": 0.0, "magnetic_order": "ferrimagnetic"}, "notes_on_the_results": {"notes": ["Neither spin has a gap at the Fermi level in HSE06."]}, "run_times": {"this_property": ["HSE06 single point with band energies (12 atoms, 90 k-points, bands at 13 k-points, spin-polarised): 2.6 min on 16 vCPUs (AMD EPYC).", "HSE06 single point (12 atoms, 90 k-points, spin-polarised): 1.9 min on 16 vCPUs (AMD EPYC).", "Together these used 71 vCPU-minutes."]}}